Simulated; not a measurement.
{"formula": "ScTaVO6", "space_group": "P4_2nm", "property": "relaxed structure and formation energy", "method": {"name": "r²SCAN+U (U = 1 eV on V)", "program": "dft", "known_error": "On oxides and halides with a U in our tests, it missed measured formation enthalpies by 0.03 eV per atom and volumes by 1% on average. Its competing phases and elements may have used one too. Put on one zero, their energies agreed within 0.13 meV per atom in nine of ten, but about one magnetic run in fifty ended in another state."}, "notes": ["A learned potential took the relaxation's first steps, and DFT finished it. No distortion of lower symmetry was looked for, except any that an order of spins or orbitals brings, so the crystal may be unstable against one.", "The values with spin–orbit coupling rest on a further run, with no atom moved and the spins started along c. All the others leave it out.", "The hull is built from a list of measured and predicted phases of these elements, in the same method. Most of those were relaxed by a learned potential and then loosely by DFT, which in a few left the potential's cell as it was.", "The energies of the metals with a U, and of O₂, F₂ and Cl₂, each have a shift that is fitted to measured formation enthalpies.", "A label such as O1 counts that element's sites, in the structure's order.", "Our list of phases has no other structure of this formula, so none was compared.", "In our tests on six oxides and oxyhalides of Ti or V with one d electron, the gap in r²SCAN with a U was 0.1 to 0.7 eV too narrow in three, but about 0.8 too wide in the three whose measured gaps are only 0.1 to 0.2 eV.", "r²SCAN+U can choose the wrong magnetic order, or give one to a crystal that really has none.", "A U can give moments to a compound with one d electron that really has none, as it does the metal SrVO₃, and VO₂, whose ions really pair."], "caution": "Some of these results are doubtful; see the notes after them.", "structure": {"cell": {"a": 4.66, "c": 9.236}, "sites": [["Sc", "2a", 0, 0, 0], ["Ta", "2a", 0, 0, 0.3382], ["V", "2a", 0, 0, 0.6698], ["O", "4c", 0.1871, 0.1871, 0.5052], ["O", "4c", 0.201, 0.201, 0.8274], ["O", "4c", 0.2107, 0.2107, 0.1803]], "relaxed_in": "r²SCAN+U (U = 1 eV on V)", "before_relaxation": {"source": "a calculated one from the Alexandria database", "space_group": "P4_2nm", "cell": {"a": 4.719, "c": 9.32}, "sites": [["Sc", "2a", 0, 0, 0], ["Ta", "2a", 0, 0, 0.3377], ["V", "2a", 0, 0, 0.6702], ["O", "4c", 0.1872, 0.1872, 0.5048], ["O", "4c", 0.2009, 0.2009, 0.8287], ["O", "4c", 0.2086, 0.2086, 0.1808]]}}, "values": {"formation_energy_eV_per_atom": -3.158, "energy_above_hull_meV_per_atom": 50, "band_gap_eV": 1.21, "gap_is_direct": true, "least_direct_gap_eV": 1.21, "density_g_per_cm3": 6.17, "volume_Å3_per_atom": 11.14, "magnetic_order": "ferromagnetic", "kind_of_order_is_decided_in_this_method": true, "net_moment_μB_per_formula_unit": 1.0, "formation_energy_with_spin_orbit_eV_per_atom": -3.157, "band_gap_with_spin_orbit_eV": 1.21, "dimensions_of_bonding": 3, "is_polar": true, "nearest_neighbours_Å": {"V–O": 1.91, "Ta–O": 1.97, "Sc–O": 2.06}, "neighbours": {"Sc": "6 O (2 at 2.06, 2 at 2.07 and 2 at 2.17 Å) [ScO₆ octahedron, angles 79 to 100°]", "Ta": "6 O (4 at 1.97 and 2 at 2.01 Å) [TaO₆ octahedron, angles 77 to 98°]", "V": "6 O (2 at 1.91, 2 at 1.96 and 2 at 1.97 Å) [VO₆ octahedron, angles 78 to 99°]", "O1": "1 V at 1.96 Å, 1 Ta at 1.97 Å and 1 Sc at 2.06 Å", "O2": "1 V at 1.97 Å, 1 Ta at 1.97 Å and 1 Sc at 2.07 Å", "O3": "1 V at 1.91 Å, 1 Ta at 2.01 Å and 1 Sc at 2.17 Å"}, "shortest_distances_of_other_pairs_Å": {"Sc–V": 3.05, "Ta–V": 3.06, "Sc–Ta": 3.12}, "lowest_mixture_of_other_formulas": [{"formula": "ScTaO4", "space_group": "P2/c", "share_of_atoms": 0.667, "formation_energy_eV_per_atom": -3.58, "structure_is_from": "the Materials Project"}, {"formula": "VO2", "space_group": "P2_1/c", "share_of_atoms": 0.333, "formation_energy_eV_per_atom": -2.465, "structure_is_from": "our own calculations"}], "energy_above_that_mixture_meV_per_atom": 50}, "notes_on_the_results": {"notes": ["Through its 6 O, Sc shares edges with 1 Ta and 1 V, and corners with 4 Ta and 4 V. Through its 6 O, Ta shares edges with 1 Sc and 1 V, and corners with 4 Sc and 4 V. Through its 6 O, V shares edges with 1 Sc and 1 Ta, and corners with 4 Sc and 4 Ta.", "The formation energy is relative to hcp Sc (ferromagnetic in r²SCAN, unlike the real metal; the moments lower that metal by about 40 meV per Sc atom), bcc Ta, V's fitted energy and O₂'s fitted energy.", "Occupations of the d shells' natural orbitals, out of 1 for each spin, with U = 1 eV on V: V, majority 0.99, 0.35, 0.30, 0.23, 0.21 and minority 0.30, 0.29, 0.17, 0.16, 0.10.", "The electrons with a U may settle in several states, and this is the lowest that a search found in this cell.", "The band gap is direct, at a point near k = (0.21, 0.21, 0). Both edges of the gap belong to the majority spin. Here k is in the reciprocal axes of the conventional cell."]}, "run_times": {"relaxation_and_ground_state": ["The learned potential PET-OMat, first guess at the structure, which DFT may not use (18 atoms): 8 s on 4 vCPUs (AMD EPYC).", "r²SCAN+U single point, 11 runs: from 8 s (18 atoms, 75 k-points, light settings) to 27 s (18 atoms, 192 k-points, spin-polarised) on 4 vCPUs (AMD EPYC), summing to 3.3 min.", "r²SCAN+U single point, 8 runs (spin-polarised): from 18 s (36 atoms, 32 k-points, light settings) to 74 s (36 atoms, 128 k-points) on 16 vCPUs (AMD EPYC), summing to 5.0 min.", "r²SCAN+U search for the lowest filling of the orbitals, 2 runs (18 atoms, 18 k-points, spin-polarised, light settings): 8 to 63 s each on 4 vCPUs (AMD EPYC).", "r²SCAN+U relaxation (18 atoms, 75 k-points, spin-polarised, 6 steps): 15 s on 16 vCPUs (AMD EPYC).", "r²SCAN+U single point with band energies, 3 runs (18 atoms, 256 k-points, spin-polarised): from 23 s (bands at 30 k-points) to 26 s (bands at 60 k-points) on 16 vCPUs (AMD EPYC), summing to 73 s.", "r²SCAN+U single point with band energies (18 atoms, 36 k-points, bands at 15 k-points, spin-polarised): 23 s on 4 vCPUs (AMD EPYC).", "r²SCAN+U+SOC single point with band energies (18 atoms, 36 k-points, bands at 15 k-points): 49 s on 16 vCPUs (AMD EPYC).", "Together these used 2.3 vCPU-hours."]}}